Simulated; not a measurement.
{"formula": "Sr4CaTe5", "space_group": "I4/mmm", "property": "spin–orbit splittings at the band edges", "method": {"name": "r²SCAN with spin–orbit coupling", "program": "dft", "known_error": "In our tests on 11 semiconductors with no atom heavier than tellurium, r²SCAN's split-off energies were typically 5% under the measured ones (in Carrier and Wei, arXiv:cond-mat/0403409), while its gaps are usually too narrow, and its spin splittings have had only one test against measurement (Sakano et al., arXiv:1205.3005)."}, "notes": ["The bands, and so the gap, were made self-consistent with spin–orbit coupling, with no atom moved.", "The crystal has an inversion, which with time reversal keeps every level twofold, so no band's spins are split.", "Coordinates of k are in the reciprocal axes of the conventional cell.", "The remaining notes are on the crystal's structure and ground state.", "The gap in r²SCAN+rVV10 is typically 20 to 30% too narrow, by our tests.", "With spin–orbit coupling a gap in r²SCAN+rVV10 is usually too narrow, so it needn't be nearer the real one than the gap without."], "structure": {"cell": {"a": 4.676, "c": 33.005}, "sites": [["Sr", "4e", 0, 0, 0.199], ["Sr", "4e", 0, 0, 0.4011], ["Ca", "2a", 0, 0, 0], ["Te", "2b", 0, 0, 0.5], ["Te", "4e", 0, 0, 0.0974], ["Te", "4e", 0, 0, 0.3002]], "relaxed_in": "r²SCAN+rVV10", "starting_structure": "a calculated one from the Alexandria database"}, "values": {"r²SCAN_gap_without_the_coupling_eV": 2.07, "r²SCAN_gap_with_the_coupling_eV": 1.8, "valence_top_at": "Γ", "conduction_bottom_at": "zone-boundary point k = (0, 0, 1)", "valence_spin_splitting_meV": 0, "valence_spin_splitting_coefficient_α_eV_Å": 0, "conduction_spin_splitting_meV": 0, "conduction_spin_splitting_coefficient_α_eV_Å": 0}, "ground_state": {"method": "r²SCAN+rVV10", "program": "dft", "energy_above_hull_meV_per_atom": 10, "magnetic_order": "none"}, "notes_on_the_results": {"notes": ["Without the coupling, the valence edge at Γ has three levels within 8.4 meV. With it, the second pair of levels there lies 6.1 meV lower than the first, and the third 437 meV lower. The closest fit to one threefold level has a split-off energy of 434 meV. That doesn't count as a value, since without the coupling another level lies 408 meV lower, and the coupling here may be strong enough to mingle the two.", "Without the coupling, the conduction edge isn't a threefold level that lies clear of the other bands, so it gets no split-off energy."]}, "run_times": {"this_property": ["r²SCAN single point, 2 runs (10 atoms): 10 s (25 k-points) and 18 s (128 k-points) on 4 vCPUs (AMD EPYC).", "r²SCAN single point with band energies, 2 runs (10 atoms, 25 k-points): 14 s (bands at 29 k-points) and 26 s (bands at 49 k-points) on 4 vCPUs (AMD EPYC).", "r²SCAN+SOC single point with band energies (10 atoms, 25 k-points, with a search for the band edges over many further k-points): 24 s on 16 vCPUs (AMD EPYC).", "Together these used 11 vCPU-minutes."]}}